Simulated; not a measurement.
{"title": "SiHCl₃(g) → SiCl₃* + H*, at the two atoms of the upper terrace's last dimer (bare Si and bare Si) on otherwise H-covered Si(001)-2×1 with rebonded SB steps", "sort": "dissociative adsorption", "process": "epitaxy on Si from the vapour, or its doping, pretreatment or contamination", "equation": "SiHCl₃(g) → SiCl₃* + H*", "surface": "H-covered Si(001)-2×1 with rebonded SB steps: a strip of the top layer, three dimers long, that repeats every eight surface spacings. The steps cross its dimer rows, and the lower terrace's first atoms are bonded to their edges. Each dangling bond bears H, except at the reacting site. The site is the two atoms of the upper terrace's last dimer (Si and Si), which are bare. What it costs to uncover a site isn't counted. In the equation, * marks a group on the surface.", "molecules": ["trichlorosilane"], "series": [{"series": "dissociative adsorption, as the reaction changes (crystal: Si; face: (001)-2×1 with rebonded SB steps; cover of the other sites: H; at the two atoms of the upper terrace's last dimer (bare Si and bare Si))", "what_changes": "the reaction", "here": "SiHCl₃(g) → SiCl₃* + H*"}, {"series": "dissociative adsorption, as the site changes (reaction: SiHCl₃(g) → SiCl₃* + H*; crystal: Si; face: (001)-2×1 with rebonded SB steps; cover of the other sites: H)", "what_changes": "the site", "here": "at the two atoms of the upper terrace's last dimer (bare Si and bare Si)"}, {"series": "dissociative adsorption, as the cover of the other sites changes (reaction: SiHCl₃(g) → SiCl₃* + H*; crystal: Si; face: (001)-2×1 with rebonded SB steps; at the two atoms of the upper terrace's last dimer (bare Si and bare Si))", "what_changes": "the cover of the other sites", "here": "H"}], "method": {"slab": "The slab has 7 atomic layers, and was built at the bulk's r²SCAN+rVV10 lattice constants. Its lowest two layers are held, as is the underside's ending of H. The top's reconstruction and cover were chosen, and weren't tested against others. For this record DFT relaxed all but the 128 held atoms of the slab's 294 (Si₂₀₄H₉₀), in a periodic cell of 15.37 by 30.75 Å at 90° (4.73 nm²) that is 25 Å high.", "dft": "Plane-wave PAW DFT in our DFT code, with a cutoff of 510 eV (around which the plane waves fade out), the single k-point (0.25, 0.25), Gaussian smearing of 0.02 eV and a dipole correction. Each gas is one molecule in a box, at the same cutoff. Structures were converged on r²SCAN+rVV10's own forces, to 0.03 eV/Å unless a doubt says otherwise, by our optimiser, in which a learned potential only chooses the next point. Each energy is then a single point with a search for lower electronic states, magnetic ones included. The values in HSE06-D3(BJ), rev-vdW-DF2 and RPBE are such single points on r²SCAN+rVV10's structures, and not those methods' own minima or saddles. RPBE has no dispersion term, so can put a state that dispersion binds, as it does a large adsorbed molecule, far too high.", "search": "Paths were searched with the potential PET-MAD (PET-MAD-S 1.6, learned from r²SCAN without spin), with D3(BJ) added. From 2 choices of reacting atoms it relaxed 97 poses with the bonds half made, tried to climb from 3 of them to saddles, and drove the bonds from 10 other starts, and found 10 paths, repeats included. 2 of the lowest paths were then tried in DFT. The record gives one that runs downhill from the gas if there is one, and otherwise the lowest, preferring those without side reactions. Each saddle has a negative curvature in DFT, and was followed down on both sides. A lower path, or another reaction altogether, may exist. Any barrier between the gas and the path's start wasn't searched for in DFT.", "clusters": "A value “on a cluster” is the slab's in HSE06-D3(BJ), plus the named method's less HSE06-D3(BJ)'s on H13Cl3Si10, which is cut from each structure around the reacting atoms, with H on its 12 cut bonds. A gas is its own cluster. Those runs are our DFT code's, all-electron and scalar-relativistic, with the functionals in x2c-TZVPPall with added diffuse functions, and with no counterpoise correction. Whatever the cluster leaves out, such as most of a molecule's binding by dispersion, stays the hybrid's. As a test of the cut, the change from r²SCAN+rVV10 to HSE06-D3(BJ) in the reaction energy differs by 0.04 eV between cluster and slab, or 2% of that value.", "zero_point_terms": "They are harmonic, from the vibrations of 11 atoms at and around the reacting bonds, with all the others held. Each is for r²SCAN+rVV10's own states, and needn't suit a method whose value is between others."}, "known_errors": ["This sort of step missed our check against measurements. Against 3 measured activation energies of hydrides' and HCl's sticking on Si(001) and Ge(001), with zero-point terms added and the lowest of our mechanisms for each, r²SCAN+rVV10 was off by 0.33 eV on average (98% of their mean size), and too low in each. On the same structures the error was 0.26 eV (77%) in HSE06-D3(BJ), 0.21 eV (62%) in rev-vdW-DF2, 0.19 eV (57%) in RPBE. An apparent activation energy of sticking is only a rough measure of the saddle's energy from the gas.", "In 94 random steps of this kind, a second search with two to four times the tries found a path more than 0.1 eV lower, or one with no barrier, in 6, where barriers averaged 1.0 eV. Six slower ones hadn't ended, and neither search can find a mechanism that wasn't among its routes.", "On our structures, mostly of non-metals, VASP's single points repeated 133 of r²SCAN+rVV10's barriers to 0.008 eV on average (1% of their mean size), and 159 reaction energies to 0.012 eV (1%). A finer k-mesh moved such values by under 0.01 eV on average (under 1%), and by 0.17 eV at most.", "Energies are electronic ones, extrapolated to no smearing, with no zero-point, thermal or entropy terms and no spin–orbit coupling. They hold for this slab and coverage, and the slab's size wasn't varied for this case."], "reacting_bonds": {"site_and_mechanism": "SiCl₃ goes to a surface Si atom and H to the other", "bonds_to_form": ["Si295–Si4", "H299–Si3"], "bonds_to_break": ["Si295–H299"]}, "outcome": "One saddle was found on the path.", "values": [{"quantity": "barrier", "definition": "The energy of the saddle less that of the path's start.", "eV": {"r²SCAN+rVV10": 0.38, "HSE06-D3(BJ)": 0.38, "rev-vdW-DF2": 0.37, "RPBE": 0.3, "ωB97M-V on a cluster": null}, "agreement": "The slab's 3 methods with dispersion span 0.01 eV, or 3% of r²SCAN+rVV10's value.", "zero_point_term_to_add_eV": {"r²SCAN+rVV10": -0.02}}, {"quantity": "saddle's energy from the gas", "definition": "The energy of the saddle less that of the reactants apart. It's negative where the saddle lies below the gas's level.", "eV": {"r²SCAN+rVV10": 0.04, "HSE06-D3(BJ)": -0.12, "rev-vdW-DF2": 0.03, "RPBE": 0.55, "ωB97M-V on a cluster": 0.0}, "agreement": "The slab's 3 methods with dispersion disagree on the sign, and span 0.16 eV. RPBE, without dispersion, has the same sign as r²SCAN+rVV10.", "zero_point_term_to_add_eV": {"r²SCAN+rVV10": -0.02}}, {"quantity": "reverse barrier", "definition": "The energy of the saddle less that of the path's end.", "eV": {"r²SCAN+rVV10": 2.48, "HSE06-D3(BJ)": 2.48, "rev-vdW-DF2": 2.31, "RPBE": 2.21, "ωB97M-V on a cluster": 2.59}, "agreement": "The slab's 3 methods with dispersion span 0.17 eV, or 7% of r²SCAN+rVV10's value.", "zero_point_term_to_add_eV": {"r²SCAN+rVV10": -0.03}}, {"quantity": "largest rise", "definition": "Each method's own largest rise from one state to a later one, between the reactants and the products, among the states that it calculated. In r²SCAN+rVV10 it's from the path's start to the saddle.", "eV": {"r²SCAN+rVV10": 0.38, "HSE06-D3(BJ)": 0.38, "rev-vdW-DF2": 0.37, "RPBE": 0.55, "ωB97M-V on a cluster": null}, "agreement": "The slab's 3 methods with dispersion span 0.01 eV, or 3% of r²SCAN+rVV10's value.", "zero_point_term_to_add_eV": {"r²SCAN+rVV10": -0.02}}, {"quantity": "adsorption energy", "definition": "The energy of the path's start less that of the reactants apart. It's negative where the gas binds, before it reacts. Only places near the reacting sites were searched.", "eV": {"r²SCAN+rVV10": -0.34, "HSE06-D3(BJ)": -0.5, "rev-vdW-DF2": -0.34, "RPBE": 0.25, "ωB97M-V on a cluster": null}, "agreement": "The slab's 3 methods with dispersion agree on the sign, and span 0.16 eV, or 47% of r²SCAN+rVV10's value. RPBE, without dispersion, has the opposite sign to r²SCAN+rVV10.", "zero_point_term_to_add_eV": {"r²SCAN+rVV10": 0.0}}, {"quantity": "reaction energy", "definition": "The energy of the path's end less that of the reactants apart. It's negative where the step releases energy. The product is the minimum in which this path ends, and may not be the lowest.", "eV": {"r²SCAN+rVV10": -2.44, "HSE06-D3(BJ)": -2.6, "rev-vdW-DF2": -2.28, "RPBE": -1.65, "ωB97M-V on a cluster": -2.59}, "agreement": "The slab's 3 methods with dispersion agree on the sign, and span 0.32 eV, or 13% of r²SCAN+rVV10's value. RPBE, without dispersion, has the same sign as r²SCAN+rVV10.", "zero_point_term_to_add_eV": {"r²SCAN+rVV10": 0.01}}], "rate_constants": {"about": "log₁₀ of rates in s⁻¹ over one saddle at one site, by harmonic transition-state theory. Each takes its method's energies, and r²SCAN+rVV10's quantum vibrations of the atoms that the zero-point terms cover, with those under 50 cm⁻¹ raised to that. The spread is that of the methods with dispersion. It isn't the whole error, since tunnelling, other paths, anharmonic motion and the other atoms' entropy are left out. None is given where a barrier is too low for the theory, or from a molecule that the method binds by under 3kT. They haven't been checked against measurements, and aren't rates of growth or etching.", "tables": [{"of": "From the gas over the saddle. It's for a free site and an ideal gas at 1 Torr, and holds while adsorbed molecules mostly desorb again. None is given where they would mostly fill the site.", "rates": [{"celsius": 400, "log10_per_second": {"r²SCAN+rVV10": 0.4, "HSE06-D3(BJ)": 1.6, "rev-vdW-DF2": 0.5, "RPBE": -3.4, "ωB97M-V on a cluster": 0.7}, "spread_in_decades": 1.2}, {"celsius": 600, "log10_per_second": {"r²SCAN+rVV10": 0.6, "HSE06-D3(BJ)": 1.6, "rev-vdW-DF2": 0.7, "RPBE": -2.3, "ωB97M-V on a cluster": 0.8}, "spread_in_decades": 1.0}, {"celsius": 800, "log10_per_second": {"r²SCAN+rVV10": 0.8, "HSE06-D3(BJ)": 1.6, "rev-vdW-DF2": 0.9, "RPBE": -1.6, "ωB97M-V on a cluster": 1.0}, "spread_in_decades": 0.8}, {"celsius": 1000, "log10_per_second": {"r²SCAN+rVV10": 1.0, "HSE06-D3(BJ)": 1.6, "rev-vdW-DF2": 1.0, "RPBE": -1.0, "ωB97M-V on a cluster": 1.1}, "spread_in_decades": 0.6}]}, {"of": "From the path's start over the saddle. The molecule can desorb instead, so this doesn't rank gases by how readily they react.", "rates": [{"celsius": 400, "log10_per_second": {"r²SCAN+rVV10": 9.0, "HSE06-D3(BJ)": 9.0, "rev-vdW-DF2": 9.0, "RPBE": null}, "spread_in_decades": 0.0}, {"celsius": 600, "log10_per_second": {"r²SCAN+rVV10": 9.6, "HSE06-D3(BJ)": 9.6, "rev-vdW-DF2": 9.6, "RPBE": null}, "spread_in_decades": 0.0}, {"celsius": 800, "log10_per_second": {"r²SCAN+rVV10": 10.0, "HSE06-D3(BJ)": 9.9, "rev-vdW-DF2": 10.0, "RPBE": null}, "spread_in_decades": 0.1}, {"celsius": 1000, "log10_per_second": {"r²SCAN+rVV10": 10.2, "HSE06-D3(BJ)": 10.2, "rev-vdW-DF2": 10.3, "RPBE": null}, "spread_in_decades": 0.1}]}, {"of": "Backwards from the path's end over the saddle.", "rates": [{"celsius": 400, "log10_per_second": {"r²SCAN+rVV10": -5.3, "HSE06-D3(BJ)": -5.3, "rev-vdW-DF2": -4.1, "RPBE": -3.3, "ωB97M-V on a cluster": -6.2}, "spread_in_decades": 2.1}, {"celsius": 600, "log10_per_second": {"r²SCAN+rVV10": -1.1, "HSE06-D3(BJ)": -1.1, "rev-vdW-DF2": -0.1, "RPBE": 0.5, "ωB97M-V on a cluster": -1.7}, "spread_in_decades": 1.6}, {"celsius": 800, "log10_per_second": {"r²SCAN+rVV10": 1.6, "HSE06-D3(BJ)": 1.6, "rev-vdW-DF2": 2.4, "RPBE": 2.9, "ωB97M-V on a cluster": 1.0}, "spread_in_decades": 1.4}, {"celsius": 1000, "log10_per_second": {"r²SCAN+rVV10": 3.4, "HSE06-D3(BJ)": 3.4, "rev-vdW-DF2": 4.1, "RPBE": 4.5, "ωB97M-V on a cluster": 2.9}, "spread_in_decades": 1.2}]}]}, "notes": ["ωB97M-V on a cluster gave no energy for the path's start. A closed shell or a doublet on the cluster can't stand for the slab's spin."], "states": {"about": "All of these are r²SCAN+rVV10's, unless a key names another method. An atom's number is its place in the cell, and a bonded neighbour is any atom within about 1.3 times the sum of the covalent radii, which at a saddle can be a mere contact. Energies count from the surface before the step, with any arriving gas far away. An imaginary wavenumber is from DFT's curvature along a direction that the optimiser's model gave, so its size is a lower limit. Stiff vibrations are the harmonic ones above 1300 cm⁻¹, of the atoms around the reacting bonds alone. Bader's charges are left out where their basins were doubtful, and on a slab with covalent bonds between like atoms, where their signs can mislead. Löwdin's are on another scale, and are too positive by the electrons that their orbitals miss, as their mean shows. Atoms' moments are Hirshfeld's. A slab's gap and edges are those of the whole thin slab at its k-points, surface states and underside included, so they aren't the material's own. Those points omit Γ, so they can overstate even the slab's gap, and serve only to compare states. Where a molecule has no bound empty level, its LUMO is a state of its box. The dipole is the whole cell's, and is positive where its positive end is on top.", "in_order": [{"state": "the surface before the step", "is": "a minimum", "bonded_neighbours_Å": {"Si3": "Si4 2.25, Si27 2.40, Si31 2.41", "Si4": "Si3 2.25, Si32 2.42, Si28 2.43"}, "loewdin_charges_e": {"Si3": 0.1, "Si4": -0.06, "mean of all atoms": 0.04}, "moments_muB": {"cell": 0.0, "Si4": -0.17, "Si3": 0.15}, "gap_eV": {"r²SCAN+rVV10": 0.88, "HSE06-D3(BJ)": 1.2}, "band_edges_from_the_vacuum_eV": {"r²SCAN+rVV10": {"highest_filled": -4.82, "lowest_empty": -3.94}, "HSE06-D3(BJ)": {"highest_filled": -4.94, "lowest_empty": -3.75}}, "dipole_e_Å": 0.43}, {"state": "the arriving gas", "is": "a molecule of SiHCl₃", "lengths_Å": {"Si295–H299": 1.47}, "stiff_vibrations_per_cm": [2303], "bonded_neighbours_Å": {"Si295": "H299 1.47, Cl298 2.03, Cl296 2.03, Cl297 2.03", "H299": "Si295 1.47"}, "loewdin_charges_e": {"Si295": 1.09, "H299": -0.08, "mean of all atoms": 0.07}, "homo_lumo_gap_eV": {"r²SCAN+rVV10": 7.45, "HSE06-D3(BJ)": 8.21}}, {"state": "the path's start", "is": "a minimum", "energy_eV": -0.34, "lengths_Å": {"Si295–Si4": 5.46, "H299–Si3": 3.57, "Si295–H299": 1.47}, "stiff_vibrations_per_cm": [2271], "bonded_neighbours_Å": {"Si3": "Si4 2.25, Si27 2.39, Si31 2.42", "Si4": "Si3 2.25, Si32 2.42, Si28 2.43", "Si295": "H299 1.47, Cl297 2.03, Cl298 2.03, Cl296 2.04", "H299": "Si295 1.47"}, "loewdin_charges_e": {"Si3": 0.08, "Si4": -0.04, "Si295": 1.06, "H299": -0.11, "mean of all atoms": 0.04}, "moments_muB": {"cell": 0.0, "Si4": -0.22, "Si3": 0.18}, "gap_eV": {"r²SCAN+rVV10": 0.86, "HSE06-D3(BJ)": 1.17}, "dipole_e_Å": 0.35}, {"state": "the saddle", "is": "a saddle", "energy_eV": 0.04, "lengths_Å": {"Si295–Si4": 3.13, "H299–Si3": 1.73, "Si295–H299": 1.56}, "angles_deg": {"H299–Si295–Si4": 76, "Si295–H299–Si3": 123}, "imaginary_wavenumber_per_cm": 129, "stiff_vibrations_per_cm": [1670], "bonded_neighbours_Å": {"Si3": "H299 1.73, Si4 2.35, Si27 2.42, Si31 2.46, Si295 2.90", "Si4": "Si3 2.35, Si32 2.47, Si28 2.47", "Si295": "H299 1.56, Cl296 2.03, Cl298 2.03, Cl297 2.06, Si3 2.90", "H299": "Si295 1.56, Si3 1.73"}, "loewdin_charges_e": {"Si3": 0.24, "Si4": -0.19, "Si295": 1.07, "H299": -0.08, "mean of all atoms": 0.04}, "gap_eV": {"r²SCAN+rVV10": 0.99, "HSE06-D3(BJ)": 1.37}, "dipole_e_Å": 0.35}, {"state": "the path's end", "is": "a minimum", "energy_eV": -2.44, "lengths_Å": {"Si295–Si4": 2.33, "H299–Si3": 1.49, "Si295–H299": 3.74}, "stiff_vibrations_per_cm": [2168], "bonded_neighbours_Å": {"Si3": "H299 1.49, Si4 2.42, Si27 2.43, Si31 2.45", "Si4": "Si295 2.33, Si3 2.42, Si28 2.44, Si32 2.45", "Si295": "Cl296 2.05, Cl297 2.05, Cl298 2.06, Si4 2.33", "H299": "Si3 1.49"}, "loewdin_charges_e": {"Si3": 0.17, "Si4": -0.02, "Si295": 0.92, "H299": -0.04, "mean of all atoms": 0.04}, "gap_eV": {"r²SCAN+rVV10": 1.41, "HSE06-D3(BJ)": 1.85}, "dipole_e_Å": 0.2}]}, "structures": {"about": "Positions in Å of the reacting groups and the atoms that hold them, with the vacuum along +z. The slab is periodic in its plane, so two bonded atoms may be printed a cell apart. The minima and saddles are r²SCAN+rVV10's.", "the path's start": "Si3 8.59 15.08 14.51; Si4 10.82 15.08 14.82; Si27 7.73 13.06 13.57; Si28 11.48 13.11 13.57; Si31 7.80 17.25 13.81; Si32 11.42 17.21 13.82; Si295 6.22 16.09 17.58; Cl296 6.28 14.07 17.39; Cl297 4.77 16.62 18.89; Cl298 8.02 16.74 18.26; H299 5.94 16.70 16.27", "the saddle": "Si3 8.63 15.07 14.53; Si4 10.92 15.06 15.06; Si27 7.74 13.05 13.55; Si28 11.47 13.16 13.59; Si31 7.80 17.25 13.78; Si32 11.41 17.14 13.83; Si295 8.87 15.01 17.42; Cl296 9.71 13.20 17.76; Cl297 7.18 14.99 18.61; Cl298 9.82 16.71 17.97; H299 7.98 15.09 16.14", "the path's end": "Si3 8.37 15.07 14.89; Si4 10.79 15.09 14.85; Si27 7.75 13.13 13.56; Si28 11.48 13.13 13.57; Si31 7.80 17.19 13.80; Si32 11.40 17.21 13.78; Si295 11.55 15.35 17.04; Cl296 11.96 13.57 17.96; Cl297 10.18 16.37 18.18; Cl298 13.26 16.49 17.07; H299 7.89 15.06 16.30"}, "run_times": ["relaxations with the learned potential PET-MAD and D3(BJ) (294 atoms): 118 s on 8 vCPUs (AMD EPYC).", "search for the step's paths with the learned potential PET-MAD and D3(BJ) (299 atoms): 5,715 s on 16 vCPUs (AMD EPYC).", "r²SCAN+rVV10 relaxation in our DFT code, with the learned potential PET-MAD choosing the steps, 2 runs (294 atoms): 231 to 277 s each on 16 vCPUs (AMD EPYC).", "a run of our DFT code that needed more memory, 3 runs (294 atoms): 304 to 803 s each on 16 vCPUs (AMD EPYC, Intel Xeon).", "r²SCAN+rVV10 single point in our DFT code, with a search for lower electronic states, 8 runs (294 to 299 atoms): 249 to 1,980 s each on 32 vCPUs (AMD EPYC, AMD EPYC 9755, Intel Xeon).", "r²SCAN+rVV10 relaxation of a molecule in our DFT code, with the learned potential PET-MAD choosing the steps (5 atoms): 15 s on 8 vCPUs (AMD EPYC).", "r²SCAN+rVV10 single point of a molecule in our DFT code, with a search for lower electronic states (5 atoms): 18 s on 8 vCPUs (AMD EPYC).", "r²SCAN+rVV10 search for saddles and their ends in our DFT code, with the learned potential PET-MAD choosing the steps (299 atoms): 2,455 s on 32 vCPUs (AMD EPYC).", "r²SCAN+rVV10 relaxation in our DFT code, with the learned potential PET-MAD choosing the steps, 3 runs (299 atoms): 749 to 2,839 s each on 32 vCPUs (AMD EPYC, Intel Xeon).", "rev-vdW-DF2 single point of a molecule in our DFT code, with a search for lower electronic states (5 atoms): 12 s on 8 vCPUs (AMD EPYC).", "RPBE single point of a molecule in our DFT code, with a search for lower electronic states (5 atoms): 7 s on 8 vCPUs (AMD EPYC).", "HSE06-D3(BJ) single point of a molecule in our DFT code, with a search for lower electronic states (5 atoms): 16 s on 8 vCPUs (AMD EPYC).", "rev-vdW-DF2 single point in our DFT code, with a search for lower electronic states (294 atoms): 308 s on 32 vCPUs (AMD EPYC).", "RPBE single point in our DFT code, with a search for lower electronic states (294 atoms): 599 s on 16 vCPUs (Intel Xeon).", "HSE06-D3(BJ) single point in our DFT code, with a search for lower electronic states (294 atoms): 80 s on one H100.", "rev-vdW-DF2 single points on 3 structures in our DFT code, with a search for lower electronic states (299 atoms): 805 s on 32 vCPUs (Intel Xeon).", "RPBE single points on 3 structures in our DFT code, with a search for lower electronic states (299 atoms): 406 s on 32 vCPUs (AMD EPYC).", "HSE06-D3(BJ) single points on 3 structures in our DFT code, with a search for lower electronic states (299 atoms): 7,602 s on 32 vCPUs (AMD EPYC 9755).", "r²SCAN+rVV10 force constants by finite differences in our DFT code, 3 runs (294 to 299 atoms): 1,394 to 3,106 s each on 16 vCPUs (AMD EPYC).", "r²SCAN+rVV10 force constants by finite differences in our DFT code (5 atoms): 65 s on 8 vCPUs (AMD EPYC).", "r²SCAN+rVV10 force constants by finite differences in our DFT code (299 atoms): 10,996 s on 32 vCPUs (Intel Xeon).", "single points of a molecule or a capped cluster in HSE06-D3(BJ), ωB97M-V, r²SCAN+rVV10, in a triple-zeta basis, in our DFT code, 4 runs (5 to 26 atoms): 5 to 126 s each on 8 vCPUs (AMD EPYC, Intel Xeon)."]}